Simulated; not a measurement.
{"formula": "Ga2SbAs", "space_group": "I-42d", "property": "point defect", "of": {"defect": "Sb on Ga's site"}, "method": {"name": "DD-RSH-CAM supercell at one k-point, with the atoms held where r²SCAN+rVV10 left them after a search in PBEsol, and corrected for its size", "program": "Our DFT code for the hybrid's energies, with VASP 6.6.1 for the search and the defect's orbitals, our DFT code for the band gap and the permittivities, and pydefect 0.10.1 for the correction", "known_error": "This sort of defect wasn't checked systematically, but donors' levels deeper than 0.1 eV were 0.4 eV from measured ones on average, and anion vacancies' 0.2 eV. Those checks against measurement, and any on this hybrid's levels in the notes, took its energies from VASP, and weren't repeated with our DFT code's, which are used here."}, "notes": ["Charges from +2 to −4 were calculated, in a supercell of 48 atoms whose images lie 11.0 Å apart. There, at one mean-value k-point, away from Γ, VASP relaxed 22 defect structures with PBEsol, and then, with r²SCAN+rVV10, the best at each charge that the defect held. A relaxation stops, often at its first step in the second functional, once it is predicted to gain under 4 meV more in the first or 8 meV in the second, and that gain is counted. One that runs out of steps may have up to 50 meV left. The size correction (after Kumagai and Oba) uses a static permittivity of 15.0 to 15.2 by axis.", "Only the nearest neighbours are listed, so longer bonds may be left out.", "The remaining notes are on the crystal's structure and ground state.", "Without spin–orbit coupling, a narrow gap in r²SCAN+rVV10 of a compound of Sb, Te, Hg or Tl can be too wide as well as too narrow.", "With spin–orbit coupling a gap in r²SCAN+rVV10 is usually too narrow, so it needn't be nearer the real one than the gap without."], "structure": {"cell": {"a": 5.88, "c": 11.717}, "sites": [["Ga", "8d", 0.2749, 0.25, 0.125], ["Sb", "4a", 0, 0, 0], ["As", "4b", 0, 0, 0.5]], "relaxed_in": "r²SCAN+rVV10", "starting_structure": "a calculated one from the Alexandria database"}, "values": {"host_band_gap_eV": 1.21, "stable_charges": [2, 1, 0], "transition_levels": [{"charges": "+2/+1", "above_valence_band_eV": 0.53, "below_conduction_band_eV": 0.68}, {"charges": "+1/0", "above_valence_band_eV": 0.77, "below_conduction_band_eV": 0.43}]}, "ground_state": {"method": "r²SCAN+rVV10", "program": "our DFT code", "energy_above_hull_meV_per_atom": 17, "magnetic_order": "none"}, "notes_on_the_results": {"notes": ["VASP then ran DD-RSH-CAM on five of the defect's structures and on the perfect cell, with the atoms held. Those are the states that were stable in r²SCAN or might become so, and the hybrid hasn't tested any other charge. The valence-band top is the perfect cell's highest level, moved by r²SCAN's step from its k-point to the true top, and the gap of 1.2 eV is DD-RSH-CAM's by our DFT code. These values leave out spin–orbit coupling, which narrows the ground state's gap by 0.15 eV. DD-RSH-CAM's share of exact exchange falls from 100% at short range to 7% at long range, which is the inverse of the crystal's electronic permittivity, and is half way between at 0.4 Å. Our DFT code then ran each of VASP's DD-RSH-CAM supercells again, with its own PAW files, starting from VASP's spins, and sought no other spin. The hybrid's energies and forces, the potentials for its size corrections and the perfect cell's levels are all our DFT code's. VASP's runs give only the shapes and heights of the defect's orbitals, which decide whether a state counts, and the atoms' shares of the spin.", "As the Fermi level rises through the gap, the defect's charge goes from +2 to +1, then 0. (+2/+1) lies 0.53 eV above the valence-band top and 0.68 eV below the conduction-band bottom. (+1/0) lies 0.77 eV above the valence-band top and 0.43 eV below the conduction-band bottom. No negative state was found to be stable in the gap (though the crossing (0/−1) lies only 0.31 eV inside the conduction band).", "Counting from the valence-band top, the study from r²SCAN+rVV10's energies, in HSE06's gap of 1.1 eV, has (+2/+1) at 0.36 eV; (+1/0) at 0.68 eV. That puts (+2/+1) 0.71 eV and (+1/0) 0.39 eV below HSE06's conduction-band bottom.", "At a charge of +2, it has 2 As at 2.63 Å and 2 Sb at 2.81 Å, where Ga had 2 As at 2.46 Å and 2 Sb at 2.63 Å. At a charge of +1, with one unpaired electron and 74% of the atoms' spin on two As and two Sb, it has 2 As at 2.71 Å and 2 Sb at 2.85 Å, where Ga had 2 As at 2.46 Å and 2 Sb at 2.63 Å. At a charge of 0, it has 2 As at 2.74 to 2.77 Å and 2 Sb at 2.90 Å, where Ga had 2 As at 2.46 Å and 2 Sb at 2.63 Å, and lies 0.4 Å off the site."]}, "run_times": {"this_property": ["Our DFT code, r²SCAN DFPT permittivity and Born charges with their ground state (8 atoms, 200 k-points, further k-points of its own for the field's response): 61 s on 16 vCPUs (AMD EPYC).", "Our DFT code, RPA@r²SCAN dielectric matrix at one q-point with its ground state (8 atoms, 4 k-points, 845 empty bands, 150 eV screening cutoff): 19 s on 16 vCPUs (AMD EPYC).", "Our DFT code, DD-RSH-CAM single point (8 atoms, 75 k-points): 25 s on 16 vCPUs (AMD EPYC).", "Our DFT code, DD-RSH-CAM's screened stand-in single point with band energies (8 atoms, 75 k-points, bands at 3 k-points): 49 s on 16 vCPUs (AMD EPYC).", "Our DFT code, r²SCAN single point, 2 runs (8 atoms): 12 s (200 k-points) and 13 s (75 k-points) on 4 vCPUs.", "Our DFT code, r²SCAN single point with band energies, 3 runs (8 atoms): from 8 s (5×5×5 k-mesh, bands at 4 k-points) to 15 s (147 k-points, bands at 3 k-points) on 4 vCPUs (Intel Xeon), summing to 37 s.", "Our DFT code, HSE06 single point with band energies (8 atoms, 75 k-points, bands at 2 k-points): 61 s on 16 vCPUs (AMD EPYC).", "Our DFT code, r²SCAN DFPT Γ-point phonons, permittivity and Born charges with their ground state (8 atoms, 200 k-points, further k-points of its own for the field's response): 78 s on 16 vCPUs (AMD EPYC).", "pydefect, finite-size charge corrections, 40 runs: 1 to 4 s each on 4 vCPUs, summing to 96 s.", "Our DFT code, DD-RSH-CAM single point of a supercell, 6 runs (48 atoms, 1 k-point): from 75 s to 20 min (spin-polarised) on 4 vCPUs (Intel Xeon), summing to 37 min.", "Its runs, timed or not, include those on the perfect crystal, and the semilocal search for the defect's structures."]}}